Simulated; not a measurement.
{"formula": "Pd6Cu3Ag2", "space_group": "R-3m", "property": "plasma frequency and Fermi velocity", "method": {"name": "r²SCAN", "program": "The DFT code and BoltzTraP2 26.3.1", "known_error": "In our tests on 28 metals, its plasma frequencies missed the measured ones by 13% in the median and were mostly too high, most of all in the magnets Fe and FeSn, at 1.7 and 2.6 times the measured."}, "notes": ["BoltzTraP2 interpolated the bands from 420 irreducible k-points. The sums over the Fermi surface are at 300 K, without spin–orbit coupling. The plasma frequency is Drude's, unscreened. All electrons are taken to have one mean free path λ, which isn't calculated. Correlations that make electrons heavier are left out."], "structure": {"cell": {"a": 2.757, "c": 72.532}, "sites": [["Pd", "6c", 0, 0, 0.0858], ["Pd", "6c", 0, 0, 0.1826], ["Pd", "6c", 0, 0, 0.362], ["Cu", "3a", 0, 0, 0], ["Cu", "6c", 0, 0, 0.276], ["Ag", "6c", 0, 0, 0.4518]], "relaxed_in": "r²SCAN", "starting_structure": "a calculated one from the Alexandria database"}, "values": {"plasma_frequency_eV": 6.0, "rms_fermi_velocity_1e5_m_per_s": 6.03, "resistivity_times_mean_free_path_1e-16_ohm_m2": 9.2, "lowest_plasma_frequency_eV": 4.64, "highest_plasma_frequency_eV": 6.58, "resistivity_times_mean_free_path_along_best_axis_1e-16_ohm_m2": 7.24, "resistivity_times_mean_free_path_along_worst_axis_1e-16_ohm_m2": 20.1}, "ground_state": {"method": "r²SCAN", "program": "dft", "energy_above_hull_meV_per_atom": 33, "magnetic_order": "none"}, "notes_on_the_results": {"notes": ["The plasma frequency is 6.58 eV in the ab plane and 4.64 along c, with a root mean square of 6.00. On their own k-mesh, these sums have 0.55 states per eV and atom at the Fermi level.", "The resistivity times λ is 7.24 × 10⁻¹⁶ Ω m² in the ab plane and 20.1 along c, with a harmonic mean of 9.20."]}, "run_times": {"this_property": ["r²SCAN single point with band energies (11 atoms, 361 k-points, bands at 65 k-points): 24 s on 4 vCPUs (Intel Xeon).", "r²SCAN single point with band energies, 4 runs (11 atoms, 361 k-points): from 15 s (bands at 140 k-points) to 22 s (bands at 320 k-points) on 16 vCPUs (AMD EPYC), summing to 70 s.", "BoltzTraP2, band interpolation and Boltzmann transport, 3 runs (11 atoms, 18 bands): from 18 s (65 irreducible k-points) to 30 s (420 irreducible k-points) on 4 vCPUs (AMD EPYC), summing to 70 s.", "Together these used 25 vCPU-minutes."]}}